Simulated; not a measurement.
{"formula": "Ag2AlBSe4", "space_group": "I-4", "property": "elastic stiffness", "method": {"name": "r²SCAN, from the stresses under strains of about 1% with the atoms relaxed, at 0 K", "program": "dft", "known_error": "In our tests of r²SCAN on semiconductors and insulators without moments, the bulk modulus was typically 6% from the measured one (167 crystals), and the shear modulus 4%, mostly too high (57)."}, "notes": ["The constants are the independent ones, in Voigt's notation, with x along a and y in the plane of a and b.", "The first three moduli are a polycrystal's, as Hill's means of Reuss's and Voigt's bounds, and they give the sound speeds and the Debye temperature. The hydrostatic bulk modulus is a single crystal's, in the limit of zero pressure. The minimum conductivity is Cahill's estimate of what vibrations alone would carry in the same solid fully disordered, at high temperature, and isn't the crystal's.", "An elastically stable crystal can still have unstable vibrations.", "The remaining notes are on the crystal's structure and ground state.", "r²SCAN puts Cu's and Ag's filled d levels too high, so such a compound's gap is typically 0.6 to 1.1 eV too narrow, and can close."], "values": {"bulk_modulus_GPa": 67.8, "shear_modulus_GPa": 17.9, "young_modulus_GPa": 49.3, "poisson_ratio": 0.38, "elastically_stable": true, "elastic_constants_GPa": {"C11": 94.1, "C12": 57.2, "C13": 57.9, "C33": 78.5, "C44": 15.8, "C66": 30.4, "C16": 0.3}, "density_g_per_cm3": 5.41, "hydrostatic_bulk_modulus_GPa": 67.4, "bulk_modulus_bounds_GPa": [67.4, 68.1], "shear_modulus_bounds_GPa": [17.1, 18.6], "universal_anisotropy_index": 0.47, "bulk_over_shear_modulus": 3.79, "young_moduli_along_x_y_z_GPa": [47.3, 47.3, 34.2], "linear_compressibilities_along_x_y_z_per_TPa": [3.98, 3.98, 6.86], "longitudinal_sound_speed_km_per_s": 4.11, "transverse_sound_speed_km_per_s": 1.82, "mean_sound_speed_km_per_s": 2.05, "debye_temperature_K": 218, "minimum_lattice_thermal_conductivity_W_per_m_K": 0.55}, "structure": {"cell": {"a": 5.87, "c": 10.145}, "sites": [["Ag", "2a", 0, 0, 0], ["Ag", "2c", 0, 0.5, 0.25], ["Al", "2b", 0, 0, 0.5], ["B", "2d", 0, 0.5, 0.75], ["Se", "8g", 0.191, 0.2773, 0.635]], "relaxed_in": "r²SCAN", "starting_structure": "a calculated one from the Alexandria database"}, "ground_state": {"method": "r²SCAN", "program": "dft", "energy_above_hull_meV_per_atom": 37, "magnetic_order": "none"}, "run_times": {"this_property": ["r²SCAN relaxation in a fixed cell for the elastic constants, 4 runs (8 atoms, 5×5×5 k-mesh): from 15 s (4 steps) to 24 s (6 steps) on 16 vCPUs (AMD EPYC), summing to 75 s.", "r²SCAN relaxation in a fixed cell for the elastic constants (8 atoms, 5×5×5 k-mesh, 2 steps): 13 s on 4 vCPUs (AMD EPYC).", "Together these used 21 vCPU-minutes."]}}